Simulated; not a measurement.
{"material": "amorphous P₀.₆Hf₀.₄O₁.₉₇N₀.₂₂ on 4H-SiC", "family": "amorphous insulators on GaN and silicon carbide", "design": {"channel": "4H-SiC", "host": "P", "guest": "Hf", "share": 0.4, "nitrogen": 0.1}, "what": "band alignment of amorphous P₀.₆Hf₀.₄O₁.₉₇N₀.₂₂ on 4H-SiC(0001)", "method": "The line-up is the mean of 10 stacks in r²SCAN, and the insulator's edges are the median of 5 vibrating cells in dielectric-dependent PBE0. All were quenched with the learned potential PET-MAD. The channel's edges are HSE06's, with spin–orbit coupling. The code is our DFT code, but for the channel's lattice and spin–orbit shift and the permittivity, which are VASP's. The interfaces are abrupt, with no interlayer. A stack has a gap if r²SCAN gives it over 0.3 eV at its one k-point. The others are averaged in, and the barriers are unsound if they are the majority. The optical permittivity is from r²SCAN in VASP.", "check_against_measurements": {"summary": "Barriers for holes were compared with 18 photoemission values from three groups, mostly of simple oxides on GaN. A change of insulator within one group's values was 0.63 eV off, against 1.03 eV for predicting no change, but among the metal oxides alone it was hardly better than predicting no change. Barriers for electrons failed the same check (1.6 eV off, no better than no change), and oxynitrides, the interface's own dipole and the other properties are unchecked.", "properties": {"barrier for holes": {"bar": "missed, with an error in a change of 0.63 eV, where 0.5 was allowed and predicting no change gives 1.03", "least_change_taken_as_resolved": "0.65 eV"}}, "failed": {"barrier for electrons": "an error in a change of 1.63 eV, against a bar of 0.50 and 1.60 for predicting no change"}}, "known_limit": "Against 12 measured cases on GaN and SiC, ten of this method's conduction edges were within about 0.8 eV, as often high as low. MgO's was about 3 eV too low, and that of an oxide of Al and Ti 1.5 eV too high. So a change in the barrier for electrons between insulators was no better than predicting none.", "caveats": ["By our own rule, a cell is partly crystallised if its cations' strongest Bragg peak is over half a perfect crystal's. Glassy ones have 0.15 to 0.4 of it, and some lie between.", "The hybrid's gaps of these glasses can miss those of real films by about 2 eV either way. Silica's is 9.9 eV against a measured 8.9 (Afanas'ev and Stesmans, 2000), and MgO's barriers on GaN are 2.3 eV for holes and 0.1 for electrons, against a measured 1.2 and 2.8 (Supardan and colleagues, 2019)."], "percent_of_stacks_with_a_gap": 80.0, "channel_gap_ev": 3.137, "values": {"electron_barrier_ev": 2.928, "hole_barrier_ev": 1.584, "insulator_gap_ev": 7.649, "density_g_cm3": 3.982, "optical_permittivity": 2.602}, "standard_errors_of_sampling": {"electron_barrier_ev": 0.168, "hole_barrier_ev": 0.218, "insulator_gap_ev": 0.236, "density_g_cm3": 0.129, "optical_permittivity": 0.068}, "partly_crystallised_but_counted_with_the_rest": {"stacks": "0 of 10", "cells_of_the_glass": "0 of 5"}, "definitions": "The barrier for holes is the channel's valence edge less the insulator's, and that for electrons is the insulator's conduction edge less the channel's. By our own rule, the glass's valence edge passes over one filled level for every 20 anions, which in oxides usually puts it 0.2 to 0.7 eV under the highest, and with nitrogen can put it further. Its conduction edge passes over up to as many empty levels that are spread over fewer than ten atoms.", "run_times": ["r²SCAN and HSE06 on the channel's crystal in our DFT code (8 atoms): 8 s on 16 vCPUs (Intel Xeon).", "melt, quench and vibrations of the glass with PET-MAD, 6 runs (112 atoms): 1,265 to 1,587 s each on 4 vCPUs (AMD EPYC, Intel Xeon).", "r²SCAN relaxation of the glass in our DFT code, 5 runs (112 atoms): 428 to 1,208 s each on 16 vCPUs (Intel Xeon).", "levels of the glass in our DFT code, once with HSE06 and twice with dielectric-dependent PBE0, 5 runs (112 atoms): 635 to 1,369 s each on 16 vCPUs (Intel Xeon).", "r²SCAN relaxation of the glass in our DFT code, with no result: 1,023 s on 16 vCPUs (Intel Xeon).", "melt and quench of the insulator on the channel with PET-MAD, 10 runs (275 atoms): 867 to 1,496 s each on 16 vCPUs (AMD EPYC, Intel Xeon).", "r²SCAN relaxation of the stack in our DFT code, 10 runs (371 atoms): 258 to 709 s each on 16 vCPUs (Intel Xeon)."]}